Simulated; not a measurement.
{"formula": "Ba2BN2F", "space_group": "Pnma", "property": "Seebeck coefficient against doping and temperature", "of": {"carriers": "electrons"}, "method": {"name": "Boltzmann equation at a constant relaxation time, on HSE06's bands with spin–orbit coupling, as our own script fitted them to its levels and r²SCAN's", "program": "The DFT code and BoltzTraP2 26.3.1", "known_error": "In our only tests with gaps over 1 eV in r²SCAN, on three oxides and TiCoSb, whose gaps reach 2.2 eV, it fell short of all 14 measured coefficients, typically by a third. Our checks add no k-points between the lines that a note describes, so a value can occasionally be off by several times what they show, above all where many bands cross near an edge, as in a supercell."}, "notes": ["Each mass is that of one parabolic band with as many electrons and the same conductivity or Seebeck coefficient.", "The values without an axis are for grains of all orientations side by side.", "While one sign of carrier conducts, the coefficient depends on how the relaxation time changes with energy, and not on its length. The second set of values has scattering in proportion to the density of states, which in doped crystals missed measurements by more, nearly always falling short, and sometimes had the wrong sign.", "Doping only moves the Fermi level in the static crystal's bands, which is crude at 10²¹ per cm³. Phonon drag and polarons are left out, and whether the crystal can be so doped or so heated isn't calculated.", "The remaining notes are on the crystal's structure and ground state.", "The gap in r²SCAN is typically 20 to 30% too narrow, by our tests."], "values": {"net_doping_per_cm3": [1e+18, 1e+19, 1e+20, 1e+21], "seebeck_coefficient_microvolt_per_K": {"300 K": [-512, -319, -166, -65], "600 K": [-655, -458, -272, -113], "900 K": [-719, -521, -326, -145]}, "seebeck_coefficient_with_scattering_by_density_of_states_microvolt_per_K": {"300 K": [-434, -238, -69, -32], "600 K": [-543, -346, -164, -60], "900 K": [-619, -421, -232, -88]}, "seebeck_coefficient_by_axis_microvolt_per_K": {"a": {"300 K": [-530, -337, -186, -72], "600 K": [-675, -478, -289, -118], "900 K": [-730, -532, -336, -148]}, "b": {"300 K": [-504, -310, -154, -67], "600 K": [-647, -450, -265, -121], "900 K": [-720, -522, -328, -155]}, "c": {"300 K": [-515, -323, -172, -56], "600 K": [-651, -454, -265, -92], "900 K": [-702, -504, -308, -120]}}, "conductivity_over_relaxation_time_1e18_per_ohm_m_s": {"300 K": [0.033, 0.33, 3.2, 29], "600 K": [0.031, 0.31, 3.0, 27], "900 K": [0.028, 0.28, 2.7, 24]}, "conductivity_over_relaxation_time_by_axis_1e18_per_ohm_m_s": {"a": {"300 K": [0.022, 0.22, 2.3, 26], "600 K": [0.024, 0.24, 2.4, 24], "900 K": [0.023, 0.23, 2.3, 22]}, "b": {"300 K": [0.054, 0.53, 5.0, 39], "600 K": [0.045, 0.45, 4.4, 38], "900 K": [0.04, 0.4, 4.0, 36]}, "c": {"300 K": [0.024, 0.24, 2.4, 22], "600 K": [0.022, 0.22, 2.2, 19], "900 K": [0.019, 0.19, 1.9, 16]}}, "fermi_level_above_the_conduction_band_bottom_eV": {"300 K": [-0.08, -0.02, 0.06, 0.21], "600 K": [-0.24, -0.12, 0.01, 0.19], "900 K": [-0.43, -0.25, -0.06, 0.16]}, "conductivity_mass_in_electron_masses": {"300 K": [0.85, 0.86, 0.88, 0.97], "600 K": [0.92, 0.92, 0.94, 1.0], "900 K": [1.0, 1.0, 1.0, 1.2]}, "seebeck_mass_in_electron_masses": {"300 K": [1.2, 1.2, 1.5, 2.2], "600 K": [1.8, 1.8, 1.9, 2.1], "900 K": [1.9, 1.9, 1.9, 1.9]}, "highest_power_factor_over_relaxation_time_1e10_W_per_m_K2_s": {"300 K": 14, "600 K": 36, "900 K": 53}, "doping_at_that_power_factor_per_cm3": {"300 K": 5e+20, "600 K": 6e+20, "900 K": 8e+20}, "seebeck_coefficient_at_that_power_factor_microvolt_per_K": {"300 K": -97, "600 K": -143, "900 K": -165}, "with_a_coefficient_of_at_least_100_microvolt_per_K": {"highest_power_factor_over_relaxation_time_1e10_W_per_m_K2_s": {"300 K": 14}, "doping_at_that_power_factor_per_cm3": {"300 K": 5e+20}, "seebeck_coefficient_at_that_power_factor_microvolt_per_K": {"300 K": -101}}, "gap_of_these_bands_eV": 3.69}, "structure": {"cell": {"a": 10.607, "b": 4.192, "c": 10.536}, "sites": [["Ba", "4c", 0.0287, 0.25, 0.1654], ["Ba", "4c", 0.1777, 0.25, 0.5144], ["B", "4c", 0.2226, 0.25, 0.8299], ["N", "4c", 0.1422, 0.25, 0.9293], ["N", "4c", 0.3111, 0.25, 0.7397], ["F", "4c", 0.4495, 0.25, 0.0949]], "relaxed_in": "r²SCAN", "starting_structure": "a guess, made by putting other elements into another crystal's structure, and relaxing or resizing it with learned potentials"}, "ground_state": {"method": "r²SCAN", "program": "dft", "energy_above_hull_meV_per_atom": 0, "magnetic_order": "none"}, "notes_on_the_results": {"notes": ["The bands are r²SCAN's, corrected by a fit to HSE06's own levels at 36 k-points. Near the edges the fit misses a point that is left out of it by about 2 meV, on average.", "The bands have a gap of 3.69 eV, against a gap of 2.98 eV in r²SCAN with spin–orbit coupling.", "Within 0.3 eV of their bottom, the conduction bands have minima at Γ (one valley), at Γ (one valley, 0.09 eV higher) and at the zone-boundary point k = (0, 0.5, 0.5) (one valley, shared by 2 bands, 0.10 eV higher). Here k is in the reciprocal axes of the conventional cell. Valleys with a barrier of under 15 meV between them count as one. Where two bands cross, the interpolation can make the crossing look like a valley.", "The sums count the calculated bands' states within 1.2 eV of the band edges, with BoltzTraP2's limit on the Fermi function's argument (fd._FD_XMAX) set to 60. For the second set, our script finds the mean squared velocity at each energy in bins of 0.005 meV, on up to eight randomly shifted k-meshes.", "BoltzTraP2 interpolated the bands from 495 k-points that symmetry leaves distinct, and misses further points near the edges by about 1 meV. The crystal's lattice planes lie up to 10.6 Å apart, so each k-point near a band edge was put on a line of 16 across the zone, at right angles to those planes. As a check, the sums were repeated with lines of half as many, and with a Fourier series that is smoother from one line to the next, each time with other random shifts. That changes the given tables of Seebeck coefficients and conductivities by 3% or less, with a coefficient's size taken as at least 86 μV/K and at most 500.", "The highest power factor is sought among the dopings of 10¹⁷ to 10²¹ per cm³ that give the coefficient the carriers' own sign, and leave the Fermi level within 0.5 eV of the gap. At 300 K its coefficient is under 100 μV/K in size, so the carriers' own conduction of heat would leave a poor thermoelectric."]}, "run_times": {"this_property": ["r²SCAN+SOC single point with band energies, 5 runs (24 atoms, 24 k-points): from 7 s (bands at 4 k-points) to 92 s (bands at 90 k-points) on 16 vCPUs, summing to 3.6 min.", "Gaussian-process model of a hybrid's correction to the bands, 3 runs: 1 to 2 s each on 4 vCPUs (AMD EPYC), summing to 5 s.", "HSE06+SOC single point with band energies, 2 runs (24 atoms, 8 k-points, light settings): 2.0 min (bands at 18 k-points) and 2.0 min (bands at 12 k-points) on 32 vCPUs (Intel Xeon).", "r²SCAN+SOC single point with band energies, 5 runs (24 atoms, 24 k-points): from 74 s (bands at 75 k-points) to 2.8 min (bands at 74 k-points) on 16 vCPUs (Intel Xeon), summing to 11 min.", "BoltzTraP2, band interpolation and Boltzmann transport, 3 runs (24 atoms, 14 bands): from 14 s (495 irreducible k-points) to 17 s (268 irreducible k-points) on 4 vCPUs (AMD EPYC), summing to 45 s.", "BoltzTraP2, band interpolation and search for valleys (24 atoms, 14 bands, 127 irreducible k-points): 3 s on 4 vCPUs (AMD EPYC).", "Together these used 6.2 vCPU-hours."]}}